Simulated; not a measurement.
{"formula": "BaGd2PdO5", "space_group": "P4/mbm", "property": "phonon spectrum", "method": {"name": "harmonic phonons by finite displacements in r²SCAN", "program": "The DFT code for the forces and phonopy 4.13 for the interpolation, with our own scripts for the force constants and sums", "known_error": "In our tests of r²SCAN on magnetic insulators, mostly with a U, the highest optical frequency at Γ, without any longitudinal shift, was typically 1% from the measured one and at worst 35% (17 crystals), and the entropy, which lacks the spins' part, up to 22% too low (4)."}, "notes": ["The force constants are from frozen waves at 6 distinct wavevectors, on a superlattice that is at least 11 Å across.", "The LO–TO splitting is from Born charges and ε∞ found by perturbation theory with PBEsol, on the crystal as relaxed in PBEsol, so the longitudinal modes and the highest frequency are less sure than the rest.", "The sums over the modes are given whether or not the crystal survives to each temperature, and leave out anharmonicity, thermal expansion and the spins' part.", "An instability between the calculated wavevectors could be missed, as could a weak one to a uniform strain.", "The Debye temperature is that of a Debye spectrum with the same mean frequency, and can lie far from the usual one, which rests on the sound waves.", "The dispersion's lines are in the reciprocal axes of the conventional cell, and run from Γ up to the wave that doubles the primitive cell. A point with * is interpolated, which is least sure for the lowest branches, and can make a real mode imaginary. At ζ = 0 the longitudinal modes have their shift for that direction.", "The remaining notes are on the crystal's structure and ground state.", "The gap in r²SCAN is typically 20 to 30% too narrow, by our tests.", "r²SCAN can choose the wrong magnetic order, or give one to a crystal that really has none."], "structure": {"cell": {"a": 6.608, "c": 5.882}, "sites": [["Ba", "2a", 0, 0, 0], ["Gd", "4h", 0.1736, 0.6736, 0.5], ["Pd", "2d", 0, 0.5, 0], ["O", "2b", 0, 0, 0.5], ["O", "8k", 0.3586, 0.8586, 0.2548]], "relaxed_in": "r²SCAN", "starting_structure": "a measured one from the Crystallography Open Database"}, "values": {"has_imaginary_modes": false, "highest_frequency_cm-1": 697, "optical_frequencies_at_gamma_cm-1": [71, 87, 91, 91, 91, 96, 96, 109, 111, 111, 128, 128, 135, 143, 143, 149, 157, 160, 160, 168, 186, 186, 202, 223, 223, 223, 226, 239, 248, 248, 277, 295, 320, 320, 333, 333, 353, 355, 357, 377, 387, 426, 426, 577, 586, 604, 604, 649, 649, 685, 697], "frequencies_at_zone_boundary_cm-1": {"X": [62, 62, 64, 64, 97, 97, 99, 99, 100, 100, 110, 110, 122, 122, 125, 125, 142, 142, 144, 144, 160, 160, 184, 184, 196, 196, 198, 198, 220, 220, 243, 243, 289, 289, 330, 330, 339, 339, 353, 353, 356, 356, 403, 403, 425, 425, 580, 580, 604, 604, 665, 665, 693, 693], "Z": [68, 68, 69, 69, 71, 73, 87, 87, 104, 107, 113, 118, 118, 135, 139, 139, 149, 149, 151, 166, 166, 169, 169, 172, 180, 197, 213, 226, 226, 226, 259, 276, 276, 287, 290, 295, 295, 326, 334, 334, 371, 383, 408, 408, 428, 428, 580, 580, 631, 654, 654, 657, 683, 694], "M": [70, 70, 79, 79, 89, 89, 96, 96, 111, 111, 111, 111, 112, 112, 125, 125, 129, 129, 146, 146, 164, 164, 174, 174, 182, 182, 184, 184, 190, 190, 269, 269, 320, 320, 322, 322, 346, 346, 355, 355, 360, 360, 365, 365, 456, 456, 581, 581, 604, 604, 648, 648, 697, 697], "A": [75, 75, 85, 85, 91, 91, 94, 94, 107, 107, 108, 108, 128, 128, 157, 157, 160, 160, 161, 161, 172, 172, 185, 185, 204, 204, 213, 213, 216, 216, 225, 225, 296, 296, 301, 301, 320, 320, 360, 360, 370, 370, 373, 373, 414, 414, 581, 581, 651, 651, 659, 659, 662, 662], "R": [78, 78, 78, 78, 83, 83, 87, 87, 116, 116, 118, 118, 120, 120, 138, 138, 142, 142, 164, 164, 180, 180, 182, 182, 209, 209, 210, 210, 217, 217, 263, 263, 265, 265, 296, 296, 318, 318, 366, 366, 377, 377, 386, 386, 414, 414, 581, 581, 643, 643, 665, 665, 668, 668]}, "dispersion_cm-1": {"(ζ, 0, 0)": {"ζ = 0": [0, 0, 0, 71, 87, 91, 91, 91, 96, 96, 109, 111, 111, 128, 135, 141, 143, 149, 156, 157, 160, 160, 168, 186, 195, 202, 223, 223, 226, 239, 248, 248, 277, 290, 295, 320, 320, 333, 353, 355, 357, 377, 387, 407, 426, 431, 577, 586, 604, 604, 649, 680, 685, 697], "ζ = 1/4*": [34, 37, 60, 74, 80, 92, 93, 96, 98, 105, 105, 111, 111, 128, 131, 136, 142, 142, 153, 153, 163, 166, 175, 177, 191, 198, 212, 221, 223, 223, 242, 246, 290, 291, 300, 327, 328, 345, 350, 354, 356, 369, 389, 409, 426, 428, 578, 584, 604, 604, 654, 675, 689, 696], "ζ = 1/2": [62, 62, 64, 64, 97, 97, 99, 99, 100, 100, 110, 110, 122, 122, 125, 125, 142, 142, 144, 144, 160, 160, 184, 184, 196, 196, 198, 198, 220, 220, 243, 243, 289, 289, 330, 330, 339, 339, 353, 353, 356, 356, 403, 403, 425, 425, 580, 580, 604, 604, 665, 665, 693, 693]}, "(ζ, ζ, 0)": {"ζ = 0": [0, 0, 0, 71, 87, 91, 91, 91, 96, 96, 109, 111, 111, 128, 135, 141, 143, 149, 156, 157, 160, 160, 168, 186, 195, 202, 223, 223, 226, 239, 248, 248, 277, 290, 295, 320, 320, 333, 353, 355, 357, 377, 387, 407, 426, 431, 577, 586, 604, 604, 649, 680, 685, 697], "ζ = 1/4*": [42, 46, 76, 77, 82, 93, 94, 98, 102, 104, 111, 111, 112, 123, 126, 131, 141, 145, 146, 150, 163, 171, 171, 175, 186, 191, 195, 207, 208, 214, 244, 261, 299, 305, 306, 335, 337, 344, 354, 354, 356, 363, 368, 404, 434, 442, 579, 583, 604, 605, 650, 668, 693, 697], "ζ = 1/2": [70, 70, 79, 79, 89, 89, 96, 96, 111, 111, 111, 111, 112, 112, 125, 125, 129, 129, 146, 146, 164, 164, 174, 174, 182, 182, 184, 184, 190, 190, 269, 269, 320, 320, 322, 322, 346, 346, 355, 355, 360, 360, 365, 365, 456, 456, 581, 581, 604, 604, 648, 648, 697, 697]}, "(0, 0, ζ)": {"ζ = 0": [0, 0, 0, 71, 87, 91, 91, 96, 96, 109, 111, 111, 119, 128, 128, 135, 143, 143, 149, 157, 160, 160, 168, 186, 186, 215, 223, 223, 223, 226, 239, 248, 248, 295, 308, 320, 320, 333, 333, 353, 357, 377, 387, 394, 426, 426, 577, 604, 604, 649, 649, 674, 685, 697], "ζ = 1/4*": [39, 39, 71, 77, 80, 84, 84, 93, 93, 111, 115, 115, 118, 121, 132, 132, 146, 146, 150, 166, 166, 167, 176, 187, 187, 203, 203, 208, 216, 222, 253, 272, 272, 290, 298, 309, 309, 332, 332, 339, 371, 374, 399, 401, 427, 427, 591, 591, 597, 653, 653, 679, 684, 689], "ζ = 1/2": [68, 68, 69, 69, 71, 73, 87, 87, 104, 107, 113, 118, 118, 135, 139, 139, 149, 149, 151, 166, 166, 169, 169, 172, 180, 197, 213, 226, 226, 226, 259, 276, 276, 287, 290, 295, 295, 326, 334, 334, 371, 383, 408, 408, 428, 428, 580, 580, 631, 654, 654, 657, 683, 694]}}, "density_of_states": {"bin_width_cm-1": 40, "percent_of_modes": [0, 7, 16, 13, 12, 8, 4, 6, 8, 6, 4, 0, 0, 0, 4, 3, 5, 3]}, "mean_frequency_cm-1": 271, "mean_frequency_by_element_cm-1": {"Ba": 97, "Gd": 136, "Pd": 212, "O": 372}, "debye_temperature_of_the_mean_frequency_K": 520, "widest_gap_cm-1": 121, "branch_groups": [{"branches": 46, "range_cm-1": [0, 456], "kinetic_energy_percent": {"O": 49, "Gd": 26, "Ba": 13, "Pd": 12}}, {"branches": 8, "range_cm-1": [577, 697], "kinetic_energy_percent": {"O": 94}}], "zero_point_energy_meV_per_atom": 50.4, "vibrational_free_energy_meV_per_atom": {"50 K": 50, "100 K": 47, "200 K": 34, "298 K": 11, "600 K": -98, "1000 K": -300}, "vibrational_entropy_J_per_K_mol_atoms": {"50 K": 2.3, "100 K": 8.0, "200 K": 18.3, "298 K": 26.2, "600 K": 42.0, "1000 K": 54.3}, "isochoric_heat_capacity_J_per_K_mol_atoms": {"50 K": 5.1, "100 K": 11.5, "200 K": 18.1, "298 K": 21.0, "600 K": 23.8, "1000 K": 24.5}, "isochoric_specific_heat_at_298_K_J_per_g_K": 0.296, "mean_on_site_force_constant_N_per_m": {"Ba": 86, "Gd": 209, "Pd": 393, "O": 160}, "rms_displacement_along_one_axis_at_298_K_Å": {"Ba": 0.086, "Gd": 0.066, "Pd": 0.06, "O": 0.092}, "rms_displacement_along_one_axis_at_0_K_Å": {"Ba": 0.037, "Gd": 0.031, "Pd": 0.031, "O": 0.061}, "rms_displacement_by_axis_at_298_K_Å": {"Ba": {"c": 0.092, "perpendicular to c": 0.083}, "Gd": {"c": 0.068, "perpendicular to c": 0.065}, "Pd": {"c": 0.052, "perpendicular to c": 0.064}, "O": {"c": 0.087, "perpendicular to c": 0.094}}}, "ground_state": {"method": "r²SCAN", "program": "dft", "energy_above_hull_meV_per_atom": 0, "magnetic_order": "antiferromagnetic"}, "notes_on_the_results": {"notes": ["The optical frequencies at Γ are without the shift of the longitudinal modes, which takes none above the highest.", "The zone's boundary is listed only where a wave doubles the cell. The softest mode there has 45% of its kinetic energy on Ba and 41% on Gd, and moves the atoms mostly along c. Ba moves furthest.", "The forces are those of its calculated antiferromagnetic order at 0 K."]}, "run_times": {"this_property": ["r²SCAN single point (18 atoms, 64 k-points, spin-polarised): 42 s on 4 vCPUs (AMD EPYC).", "r²SCAN single point, 42 runs (spin-polarised): from 17 s (18 atoms, 64 k-points) to 81 s (36 atoms, 32 k-points) on 16 vCPUs (AMD EPYC), summing to 31 min.", "PBEsol single point, 2 runs (18 atoms, spin-polarised): 13 s (36 k-points) and 32 s (144 k-points) on 4 vCPUs (AMD EPYC).", "PBEsol relaxation (18 atoms, 36 k-points, spin-polarised, 6 steps): 34 s on 4 vCPUs (AMD EPYC).", "PBEsol single point with band energies, 3 runs (18 atoms, 144 k-points, spin-polarised): from 19 s (bands at 37 k-points) to 22 s (bands at 55 k-points) on 16 vCPUs (AMD EPYC), summing to 62 s.", "PBEsol DFPT permittivity and Born charges with their ground state (18 atoms, 54 k-points, further k-points of its own for the field's response, spin-polarised): 92 s on 16 vCPUs (AMD EPYC).", "phonopy, phonon spectrum and thermal properties from given force constants (18 atoms): 3 s on 4 vCPUs (AMD EPYC).", "phonopy, phonon density of states from given force constants (18 atoms): 2 s on 4 vCPUs (AMD EPYC).", "phonopy, phonon dispersion from given force constants (18 atoms): 2 s on 4 vCPUs (AMD EPYC).", "Together these used 9.0 vCPU-hours."]}}